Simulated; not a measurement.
{"film": "amorphous In–Zn oxide (In:Zn = 1:1)", "defect": "an oxygen vacancy", "method": "Plane-wave PAW DFT in VASP 6.6.1, with the potentials In_d, Ga_d_GW, Zn, O and H, at 450 eV, in a periodic amorphous cell of about 72 metal atoms, made self-consistent at the one k-point (¼, ¼, ¼). Each run begins with a rough one in PBEsol, which in a charged cell gives a BRMIX warning, as it starts from neutral atoms. Every run is a single point at a structure that r²SCAN relaxed in our DFT code, in a cell that a learned potential had quenched. A defect's structure is a minimum from a search about one site. It needn't be the lowest there, nor its charge the stable one. The cell has one defect for about 100 O, and a uniform background cancels any charge. Its O are matched to the perfect film's by the least movement, which also names any vacant site, and a distance from the defect is from the nearest of that site and its H. r²SCAN and LAK are meta-GGAs, and HSE06 is a screened hybrid. A quadrupole coupling, as NMR sees it, is C_Q = eQV_zz/h, where V_zz is the largest principal value in size of the electric field gradient at the nucleus, with the atoms at rest and no spin. η is that tensor's asymmetry, from 0 to 1, and near 1 the sign of C_Q means little. Q is 2.85783 for ²H, −25.58 for ¹⁷O, 772 for ¹¹⁵In, 107 for ⁷¹Ga and 122 for ⁶⁷Zn, in mb (Pyykkö, Mol. Phys. 116, 1328, 2018), the last good to 8%. The cores are frozen, so their polarisation is left out. The atoms described are any H, any hydroxyl's O, the nearest metal to any H on metal and, where electrons are trapped, the nearby metal or pair of metals whose spheres gain most s electrons in r²SCAN. Beside an H, those must also match the metals that hold the electrons in our DFT code. If that leaves no O or no metal, the most changed one is added, which is that within 4 Å whose 1s level the defect moves most, up or down. In, Ga and Zn count as bonded to O within 2.65, 2.35 and 2.5 Å, and to H within 2.45, 2.2 and 2.25, and H to O within 1.3.", "film's_making": "The film is modelled by 7 cubic, periodic and stoichiometric cells of 162 atoms, with no surface and no hydrogen of their own. A learned potential cooled each from a melt, at 10 K/ps from 1,900 to 700 K, at no pressure. 5 more of this film's cells were dropped for beginning to crystallise. r²SCAN relaxed the cells to zero pressure, though a cube keeps a shear stress of about 1 GPa, and aged them: it put a vacancy (neutral, and +2) or a proton at each O, or a hydride beside each metal atom, relaxed, undid that and relaxed again, and kept any form that was over 0.04 eV lower with no O–O or metal–metal bond. A wider search can still find lower ones. A sputtered or ALD film isn't made so, and its structure may differ.", "known_errors": "Against PySCF's r²SCAN with all electrons in 11 small molecules, the gradients at In, Ga and Zn were on average 10 to 12% too small with the usual potentials, and 2 to 4% with semicore ones, which free the next s and p shells. With either they were about 4% too small at O, and 3% too large at H. In four cells of amorphous InGaZnO₄, semicore potentials raised In's by 10%, Ga's by 9% and Zn's by 4%. No value here is corrected for that. In five defects' cells with the usual potentials, a cutoff of 600 eV or four k-points moved an element's in r²SCAN by under 1% on average. No larger cell was tried, and no second code has repeated a film.", "lab_check": "Against seven measured couplings of Zn, Ga and O in crystalline oxides and hydroxides, r²SCAN's median miss was 20%, which misses our bar of 15%, LAK's 20% and HSE06's 18%. r²SCAN's were 20 to 26% too small at three Ga, 43% at the one Zn, and up to 17% too large at three O. With semicore potentials, which we tried afterwards, its median miss was 18%. We found none at In or H, or in a film.", "series": "Quadrupole couplings: oxygen vacancies in amorphous In–Zn oxide (In:Zn = 1:1)", "cell": {"name": "cell 6, site 116", "atoms_with_no_defect": "In36 Zn36 O90", "side_Å": 12.78, "film's_density_g/cm³": 6.32}, "charge": "0", "metals_about_the_vacant_site_in_the_perfect_film": "In2Zn2", "atoms_within_4_Å_of_the_defect_or_described_below,_by_their_numbers_in_this_cell,_xyz_in_Å": "the vacant site: 0.00 0.00 0.00; In 14: -1.26 0.00 0.54; Zn 48: 1.48 0.81 0.05; O 77: -1.89 0.18 -1.47; In 20: 0.93 -2.26 0.96; O 87: 0.75 2.27 1.14; Zn 64: -0.37 1.02 -2.43; O 151: 1.70 0.80 -1.93; O 110: 0.52 -0.98 2.61; O 81: -0.82 -2.73 -0.26; Zn 47: -1.52 -1.79 -1.85; O 150: -1.80 0.84 2.39; O 116: 2.17 -2.12 -0.74; Zn 44: 0.13 1.27 2.86; O 141: -0.18 -1.06 -3.01; O 124: 3.09 0.13 0.97; O 91: -3.10 -1.12 0.84; O 117: -0.26 2.94 -1.86; In 26: 1.87 -1.22 -2.79; In 10: -0.30 3.84 0.10", "about_this_form": ["In r²SCAN this form's highest filled level lies over the conduction edge or within 0.3 eV of it, so in a larger cell the band may take its electrons."], "nuclei": [{"nucleus": "¹⁷O of atom 91", "is": "the most changed O within 4 Å", "neighbours_(and_how_many_O_each_metal_has)": "Zn at 2.04 Å (5 O), In at 2.11 Å (6 O), In at 2.18 Å (3 O), In at 2.23 Å (6 O)", "from_the_defect_Å": 3.4, "in_the_perfect_film": "In at 2.09 Å (5 O), Zn at 2.11 Å (5 O), In at 2.12 Å (5 O), In at 2.19 Å (6 O)", "moved_from_there_Å": 0.15, "in_the_perfect_film_in_r²SCAN": {"C_Q_MHz": 1.31, "η": 0.06}, "C_Q_MHz": {"r²SCAN": 2.03, "LAK": 1.91, "HSE06": 2.19}, "η": {"r²SCAN": 0.35, "LAK": 0.33, "HSE06": 0.33}}, {"nucleus": "¹¹⁵In of atom 14", "is": "a metal with a share of the trapped electrons", "neighbours": "O at 2.11, 2.11 and 2.18 Å; nearest metal Zn at 2.90 Å", "from_the_defect_Å": 1.37, "in_the_perfect_film": "O at 2.05, 2.09, 2.12, 2.15 and 2.27 Å; nearest metal Zn at 2.92 Å", "moved_from_there_Å": 0.97, "s_electrons_gained_in_r²SCAN": 0.14, "in_the_perfect_film_in_r²SCAN": {"C_Q_MHz": -301, "η": 0.7}, "C_Q_MHz": {"r²SCAN": 384, "LAK": 388, "HSE06": 409}, "η": {"r²SCAN": 0.26, "LAK": 0.21, "HSE06": 0.22}}], "other_atoms_within_4_Å": {"columns": "the atom (and its neighbours), its distance from the defect in Å, C_Q in MHz in the perfect film in r²SCAN, the same here in r²SCAN, LAK and HSE06, and η here in r²SCAN", "rows": ["Zn 48 (3 O, was 4 O) 1.68 19.1 25.7 24.8 24.5 0.39", "O 77 (InZn3) 2.40 1.36 -1.34 1.19 1.18 0.89", "In 20 (5 O) 2.62 132 -159 -158 -171 0.64", "O 87 (InZn3) 2.64 -2.11 -1.96 -1.80 -2.08 0.28", "Zn 64 (5 O) 2.66 24.5 -15.1 -15.5 -15.4 0.91", "O 151 (In2Zn2) 2.69 3.42 2.91 2.77 3.01 0.98", "O 110 (In3Zn) 2.83 -3.11 -3.53 -3.30 -3.71 0.51", "O 81 (In2Zn2) 2.86 -1.53 -1.78 -1.67 -1.92 0.69", "Zn 47 (4 O) 2.99 17.5 19.0 19.3 19.1 0.39", "O 150 (In2Zn2, was InZn2) 3.11 -2.08 1.66 1.43 1.72 0.87", "O 116 (In2Zn2) 3.12 -1.49 -1.94 -1.72 -2.06 0.44", "Zn 44 (5 O, was 4 O) 3.13 25.1 -21.0 -21.3 -21.6 0.10", "O 141 (In2Zn2) 3.20 -2.08 -2.53 -2.42 -2.69 0.88", "O 124 (In2Zn2) 3.24 1.71 2.61 2.43 2.71 0.66", "O 117 (InZn3) 3.49 3.17 -3.32 -3.15 -3.49 0.76", "In 26 (6 O) 3.57 -151 -182 -179 -192 0.80", "In 10 (5 O) 3.85 333 324 320 342 0.33"]}, "run_times": ["r²SCAN ground state, with core levels and field gradients, in VASP, 2 runs (161 to 162 atoms): 435 to 517 s each on 16 vCPUs (Intel Xeon).", "LAK ground state, with core levels and field gradients, in VASP (161 atoms): 677 s on 16 vCPUs (Intel Xeon).", "HSE06 ground state, with core levels and field gradients, in VASP (161 atoms): 2,958 s on 16 vCPUs (AMD EPYC)."]}